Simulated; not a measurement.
{"reaction": "[Cu(NH₃)₂(H₂O)₄]²⁺ + NH₃ ⇌ [Cu(NH₃)₃(H₂O)₂]²⁺ + 2 H₂O", "what": "Binding of NH₃, to give Cu(II) with 3 × ammonia, at a net charge of +2", "ligand": {"name": "ammonia", "as_a_neutral_molecule": "NH₃", "SMILES_without_its_movable_protons,_and_with_its_donors_numbered": "[NH3:1]"}, "about": "An equilibrium in water at 25 °C and infinite dilution, of the sort that decides what wet etches, cleans and polishes dissolve and keep in solution. A complex here has one central atom, and is given in its lowest form found, with whatever number of bound waters that has. Ions and ligands are crossed to fill series, so many of these species would really precipitate, polymerise or react further, or form too slowly to be seen, and none of that is considered.", "series": ["Binding of NH₃, to give M(II) with 3 × ammonia, at a net charge of +2", "Binding of L, with a charge of 0, to give Cu(II) with 3 × L, at a net charge of +2", "Binding of NH₃, to give Cu(II) with n × ammonia, at a net charge of +2"], "method": {"solvent": "There are two models of the water, both inside a continuum. The fuller one gives each solute 12 explicit outer waters, beyond any that are bound to its centre. The other has no outer waters. The continuum has no hydrogen bonds, and hydrates small or highly charged ions too weakly, so without outer waters a reaction that neutralises charge is often too favourable by many powers of ten.", "structures": "The learned potential OrbMol-v2, with a cheap continuum and corrections from DFT, searched the number of bound waters, the donors, the protons' places, the shape and the conformation. The lowest forms were then relaxed in B3LYP-D4 by PySCF, in C-PCM water with SMD's radii, with def2-SVP on H to F, def2-TZVP on heavier atoms (less the main groups' f functions), and diffuse functions on N, chalcogens and halogens. They were ranked by their free energy in ωB97M-V, the main method, less 8 kJ/mol for each bound water, which is our estimate of its gain from outer waters. The lowest was given outer waters, as were any close second and any likely form with one or two more bound waters, which may last only among outer ones. The lowest of those was then taken, by that method and the potential's vibrations, or by DFT's own where those were in doubt. It's used in every method. The model with no outer waters uses the form from which that cluster was begun, which needn't be its own lowest. Except under its clusters, a species is described below as it is with no outer waters.", "outer_waters": "The learned potential searched about 250 arrangements of the outer waters on that form, and B3LYP-D4 relaxed the whole of the likeliest cluster in which the solute keeps its protons and ligands. Its vibrations are from one-sided differences of DFT's forces, less the potential's estimate of their anharmonic error. A solute X has the chemical potential of X(H₂O)₁₂, less that of (H₂O)₁₂ at a twelfth of the liquid's concentration. One minimum so stands for the liquid's many arrangements. Bound waters may come off as it relaxes, which leaves more than 12 outer ones, and those further ones are subtracted at water's own chemical potential. The solute's conformation isn't searched again among the waters, so it may keep an inner hydrogen bond that they would really open. A free ligand, or an ion with only water's ligands, usually has the mean of two or three independent searches. Any CCSD(T) value with outer waters is ωB97M-V's, plus what CCSD(T) changes in the reaction without them, in which each proton is for this counted as H₃O⁺ less H₂O. There is none if a species has another form among the waters.", "free_energies": "All methods share the terms for nuclear motion: a rigid rotor with B3LYP-D4's unscaled harmonic vibrations, from differences of its forces, with Grimme's free-rotor entropy for modes under about 100 cm⁻¹. Small imaginary wavenumbers, which waters' nearly free turns often give, count as real. The terms include the spin's multiplicity and the symmetry number, which for a complex and its clusters is that of its donors on the nearest ideal polyhedron, halved if it's chiral and its ligand isn't. A linear complex has the whole molecule's, if that is larger. Other forms, conformers and orbital degeneracy aren't counted. Solutes are at 1 mol/L, and water is the pure liquid.", "energies": "Final energies are single points by PySCF, in the def2-TZVPD basis with density fitting, in SMD's continuum of water at 25 °C, with SMD18's radii for Br and I and at least 2 Å for each metal. Elements past Kr have def2's scalar-relativistic core potentials, and there is no other relativity, no spin–orbit coupling and no counterpoise correction. The second continuum is C-PCM, with 1.2 times the van der Waals radii (1.32 Å for H, and at least 2.4 Å for metals) and no surface tensions. The values in a vacuum are on the same structures. There most ions with two or more negative charges don't bind their last electrons, which only the basis holds in. Open shells are unrestricted. Several fillings of the centre's open shell were tried where its levels lie close.", "water": "With outer waters, a water molecule's chemical potential is the step from (H₂O)₁₂ to (H₂O)₁₃, by the means of about 16 searches of each. Without them, it's that of one molecule in the continuum, at 55.34 mol/L.", "properties": "Charges, spins and Wiberg's bond orders are of ωB97M-V's orbitals in SMD, in intrinsic atomic orbitals that are built on the free atoms' Hartree–Fock orbitals. The frontier levels are that calculation's too, where the lowest empty one is often a diffuse state, and the dipole is about the centre of mass.", "tests": "Of 464 species that were searched again with twice the starts, 13 came out over 14 kJ/mol lower with outer waters, which is 2.5 powers of ten in a constant, and 13 as much higher. The largest fall was 25 kJ/mol. Of 925 searches of outer waters on ions that had several, 1 ended over 25 kJ/mol above their middle one, or the lower of two. Such a stray is left out, but wouldn't be noticed in a complex with a ligand, which nearly always has only one. In 189 reactions with no outer waters, ωB97M-V/def2-QZVPPD was 2.9 kJ/mol from the main method on average (4.2% of their free energies' mean size). In 189 reactions with no outer waters, ωB97M-V by Psi4 was 0.9 kJ/mol from the main method on average (1.3% of their free energies' mean size).", "runs": "The runs below include those on rival forms, whose warnings needn't apply to the forms that are used."}, "results": [{"model": "with 12 outer waters", "equation": "[Cu(NH₃)₂(H₂O)₄]²⁺ + NH₃ ⇌ [Cu(NH₃)₃(H₂O)₂]²⁺ + 2 H₂O", "known_error": "Against 553 binding constants that were measured, or follow from measured constants, ωB97M-V's values with 12 outer waters were 2.5 powers of ten off on average (50% of their mean size), with a mean error of +1.8. The other methods' average misses were: PBE0-D3(BJ) 3.3, r²SCAN-D4 2.9, CCSD(T) 2.5 (on 131). Between like-charged cases that differ only in the ion or the ligand, the 2741 changes were off by 67% of their measured mean size, and 92% of the 1754 of a power of ten or more had the right sign. Within one oxidation state, the 2708 changes were off by 67% of their measured mean size, and 92% of the 1736 of a power of ten or more had the right sign. The check of ωB97M-V, whose marks were 2 powers of ten, 50% and 85%, was missed. For the 270 with a ligand that we class, like this one, as binding by one donor, the mean error was +0.3, with a standard deviation of 1.9. For the 78 with this case's charges, the mean error was +2.4, with a standard deviation of 1.8. For the 59 with this ion, the mean error was +2.8, with a standard deviation of 2.0. For the 23 with this ligand, the mean error was +1.3, with a standard deviation of 1.1.", "scatter": "Independent searches of one solute's outer waters scatter by about 6 kJ/mol, which here is a standard deviation of about 1.5 in the value.", "log₁₀ K of binding": {"ωB97M-V": 4.6, "PBE0-D3(BJ)": 6.4, "r²SCAN-D4": 5.3}, "agreement": "The 3 methods agree in sign, and span 1.8, or 39% of ωB97M-V's value. They share the structures and the model of the water, whose errors aren't in that spread."}, {"model": "with no outer waters", "equation": "[Cu(NH₃)₂(H₂O)₄]²⁺ + NH₃ ⇌ [Cu(NH₃)₃(H₂O)₂]²⁺ + 2 H₂O", "known_error": "Against 553 binding constants that were measured, or follow from measured constants, ωB97M-V's values with no outer waters were 9.3 powers of ten off on average (185% of their mean size), with a mean error of +9.3. The other methods' average misses were: PBE0-D3(BJ) 10.0, r²SCAN-D4 10.1, LC-ωPBE-D3(BJ) 10.4, CCSD(T) 9.1 (on 188). Between like-charged cases that differ only in the ion or the ligand, the 2741 changes were off by 121% of their measured mean size, and 93% of the 1754 of a power of ten or more had the right sign. Within one oxidation state, the 2708 changes were off by 120% of their measured mean size, and 93% of the 1736 of a power of ten or more had the right sign. The check of ωB97M-V, whose marks were 2 powers of ten, 50% and 85%, was missed. For the 270 with a ligand that we class, like this one, as binding by one donor, the mean error was +6.9, with a standard deviation of 5.1. For the 78 with this case's charges, the mean error was +4.3, with a standard deviation of 3.5. For the 59 with this ion, the mean error was +9.6, with a standard deviation of 5.4. For the 23 with this ligand, the mean error was +3.0, with a standard deviation of 1.5.", "log₁₀ K of binding": {"ωB97M-V": 5.7, "PBE0-D3(BJ)": 7.0, "r²SCAN-D4": 6.2, "LC-ωPBE-D3(BJ)": 8.0}, "agreement": "The 4 methods agree in sign, and span 2.3, or 40% of ωB97M-V's value. They share the structures and the model of the water, whose errors aren't in that spread.", "in_another_continuum": {"ωB97M-V in C-PCM": 4.5}}], "free_energy's_parts_kJ_per_mol": {"ωB97M-V energy in a vacuum": 17.3, "ωB97M-V SMD solvation": -40.0, "B3LYP-D4 nuclear motion, with spin and symmetry": -9.7, "total with no outer waters": -32.4, "ωB97M-V change to the model with outer waters": 6.0, "total with 12 outer waters": -26.4}, "species": [{"species": "[Cu(NH₃)₂(H₂O)₄]²⁺", "spin": "doublet", "spins_tried": ["doublet"], "ωB97M-V_⟨S²⟩": 0.751, "coordination_number": 6, "shape": "octahedral", "opposite_each_other": ["H₂O and H₂O", "H₂O and H₂O", "NH₃ and NH₃"], "bonds_to_the_centre": [{"donor": "NH₃", "B3LYP-D4_lengths_Å": [1.988, 1.989], "ωB97M-V_bond_orders": [0.27, 0.27]}, {"donor": "H₂O", "B3LYP-D4_lengths_Å": [2.219, 2.219, 2.249, 2.278], "ωB97M-V_bond_orders": [0.11, 0.1, 0.1, 0.09]}], "ωB97M-V_charges_e": {"Cu": 1.42, "NH₃, on average": 0.17, "H₂O, on average": 0.06}, "ωB97M-V_spin_on_the_centre": 0.76, "most_positive_proton": {"on": "O", "ωB97M-V_charge_e": 0.428, "B3LYP-D4_bond_length_Å": 0.971}, "ωB97M-V_levels_eV": {"highest filled": -10.718, "lowest empty": -0.695}, "ωB97M-V_dipole_D": 5.89, "ωB97M-V_SMD_solvation_energy_kJ_per_mol": -882.1, "B3LYP-D4_zero_point_energy_kJ_per_mol": 454.1, "symmetry_number": 8, "searched": {"relaxations by the learned potential": 352, "constitutions ranked by DFT": 14, "forms that DFT began to relax": 9}, "other_forms": [{"form": "[Cu(NH₃)₂(H₂O)₃]²⁺", "spin": "doublet", "shape": "square pyramidal", "donors": {"NH₃": 2, "H₂O": 3}, "free_energy_above_it_with_no_outer_waters_kJ_per_mol": {"ωB97M-V": 6.0, "PBE0-D3(BJ)": 3.9, "r²SCAN-D4": 6.9, "LC-ωPBE-D3(BJ)": 0.5}}], "its_clusters_with_outer_waters": [{"hydrogen_bonds_given_to_the_outer_waters": 9, "hydrogen_bonds_taken_from_them": 3, "ωB97M-V_charge_on_them_e": 0.39, "B3LYP-D4_bonds_to_the_centre_Å": {"NH₃": [2.002, 2.004], "H₂O": [2.087, 2.108, 2.413, 2.446]}, "ωB97M-V_chemical_potential_less_that_with_no_outer_waters_kJ_per_mol": -7.6}]}, {"species": "NH₃", "spin": "singlet", "most_positive_proton": {"on": "N", "ωB97M-V_charge_e": 0.304, "B3LYP-D4_bond_length_Å": 1.023}, "ωB97M-V_most_negative_donor's_charge_e": -0.91, "ωB97M-V_levels_eV": {"highest filled": -10.225, "lowest empty": 1.528}, "ωB97M-V_dipole_D": 2.06, "ωB97M-V_SMD_solvation_energy_kJ_per_mol": -13.8, "B3LYP-D4_zero_point_energy_kJ_per_mol": 88.7, "symmetry_number": 3, "searched": {"relaxations by the learned potential": 88, "constitutions ranked by DFT": 1, "forms that DFT began to relax": 1}, "its_clusters_with_outer_waters": [{"hydrogen_bonds_given_to_the_outer_waters": 0, "hydrogen_bonds_taken_from_them": 1, "ωB97M-V_charge_on_them_e": -0.11, "ωB97M-V_chemical_potential_less_that_with_no_outer_waters_kJ_per_mol": 13.4}, {"hydrogen_bonds_given_to_the_outer_waters": 0, "hydrogen_bonds_taken_from_them": 1, "ωB97M-V_charge_on_them_e": -0.12, "ωB97M-V_chemical_potential_less_that_with_no_outer_waters_kJ_per_mol": 7.4}, {"hydrogen_bonds_given_to_the_outer_waters": 1, "hydrogen_bonds_taken_from_them": 1, "ωB97M-V_charge_on_them_e": -0.1, "ωB97M-V_chemical_potential_less_that_with_no_outer_waters_kJ_per_mol": 12.0}]}, {"species": "[Cu(NH₃)₃(H₂O)₂]²⁺", "spin": "doublet", "spins_tried": ["doublet"], "ωB97M-V_⟨S²⟩": 0.752, "coordination_number": 5, "shape": "square pyramidal", "opposite_each_other": ["H₂O and NH₃", "NH₃ and NH₃"], "bonds_to_the_centre": [{"donor": "NH₃", "B3LYP-D4_lengths_Å": [2.017, 2.019, 2.043], "ωB97M-V_bond_orders": [0.25, 0.25, 0.26]}, {"donor": "H₂O", "B3LYP-D4_lengths_Å": [2.109, 2.301], "ωB97M-V_bond_orders": [0.14, 0.07]}], "ωB97M-V_charges_e": {"Cu": 1.38, "NH₃, on average": 0.17, "H₂O, on average": 0.06}, "ωB97M-V_spin_on_the_centre": 0.7, "most_positive_proton": {"on": "O", "ωB97M-V_charge_e": 0.436, "B3LYP-D4_bond_length_Å": 0.972}, "ωB97M-V_levels_eV": {"highest filled": -10.279, "lowest empty": -0.582}, "ωB97M-V_dipole_D": 1.14, "ωB97M-V_SMD_solvation_energy_kJ_per_mol": -874.3, "B3LYP-D4_zero_point_energy_kJ_per_mol": 431.1, "symmetry_number": 1, "searched": {"relaxations by the learned potential": 352, "constitutions ranked by DFT": 12, "forms that DFT began to relax": 9}, "other_forms": [{"form": "[Cu(NH₃)₃(H₂O)₃]²⁺", "spin": "doublet", "shape": "octahedral", "donors": {"NH₃": 3, "H₂O": 3}, "free_energy_above_it_with_no_outer_waters_kJ_per_mol": {"ωB97M-V": 2.5, "PBE0-D3(BJ)": 4.3, "r²SCAN-D4": 2.7, "LC-ωPBE-D3(BJ)": 6.8}}, {"form": "[Cu(NH₃)₃(H₂O)]²⁺", "spin": "doublet", "shape": "square planar", "donors": {"NH₃": 3, "H₂O": 1}, "free_energy_above_it_with_no_outer_waters_kJ_per_mol": {"ωB97M-V": 7.9, "PBE0-D3(BJ)": 5.8, "r²SCAN-D4": 8.9, "LC-ωPBE-D3(BJ)": 4.1}}], "B3LYP-D4_harmonic_wavenumbers_cm⁻¹": "65i 53i 52 58 68 82 91 112 152 205 212 223 256 260 314 366 410 424 434 440 587 596 616 646 668 686 723 1215 1232 1235 1577 1578 1580 1581 1585 1592 1593 1631 3446 3448 3450 3556 3557 3558 3561 3563 3566 3748 3760 3821 3836", "B3LYP-D4_atoms_Å": "Cu 0.000 0.000 0.000; N -1.315 -1.522 -0.152; H -0.962 -2.372 0.298; H -2.217 -1.306 0.281; H -1.502 -1.757 -1.130; N 1.199 -0.810 -1.443; H 0.737 -1.534 -1.999; H 2.030 -1.236 -1.022; H 1.527 -0.092 -2.095; N 1.364 1.453 0.323; H 1.715 1.850 -0.553; H 0.986 2.229 0.873; H 2.175 1.090 0.833; O -0.795 0.451 1.900; O -1.378 1.367 -1.235; H -1.658 0.065 2.125; H -0.879 1.395 2.116; H -1.070 2.285 -1.303; H -2.276 1.437 -0.873", "forms_compared_with_outer_waters": {"about": "Each is from its own search, and as DFT left it. Their free energies are by ωB97M-V and the learned potential's vibrations, and are unsure by about 10 kJ/mol. ", "forms": [{"form": "[Cu(NH₃)₃(H₂O)₂]²⁺", "spin": "doublet", "shape": "square pyramidal", "donors": {"NH₃": 3, "H₂O": 2}, "free_energy_kJ_per_mol": 0}, {"form": "[Cu(NH₃)₃(H₂O)₃]²⁺", "spin": "doublet", "shape": "octahedral", "donors": {"NH₃": 3, "H₂O": 3}, "free_energy_kJ_per_mol": 0}]}, "its_clusters_with_outer_waters": [{"hydrogen_bonds_given_to_the_outer_waters": 9, "hydrogen_bonds_taken_from_them": 2, "ωB97M-V_charge_on_them_e": 0.34, "B3LYP-D4_bonds_to_the_centre_Å": {"NH₃": [2.019, 2.027, 2.038], "H₂O": [2.088, 2.316]}, "ωB97M-V_chemical_potential_less_that_with_no_outer_waters_kJ_per_mol": -8.7}], "the_first_cluster's_B3LYP-D4_atoms_Å": "Cu 0.000 0.000 0.000; N -1.113 -1.694 0.044; H -0.598 -2.414 0.565; H -2.008 -1.560 0.522; H -1.311 -2.061 -0.888; N 1.110 -0.755 -1.533; H 0.522 -1.205 -2.238; H 1.758 -1.459 -1.157; H 1.659 -0.040 -2.014; N 1.385 1.438 0.300; H 1.643 1.928 -0.565; H 1.083 2.148 0.969; H 2.226 0.990 0.682; O -0.854 0.589 1.812; O -1.574 1.164 -1.238; H -1.760 0.204 1.952; H -0.967 1.574 1.807; H -1.316 2.116 -1.239; H -2.481 1.136 -0.850; O -1.154 3.285 1.543; H -0.865 3.524 0.627; H -0.682 3.886 2.140; O -3.293 -0.530 1.916; H -3.728 0.042 1.235; H -3.836 -0.456 2.714; O -3.896 3.447 1.380; H -4.129 4.272 0.928; H -2.914 3.476 1.482; O -4.061 1.167 -0.051; H -4.866 1.100 -0.586; H -4.103 2.047 0.411; O 1.179 -0.817 3.189; H 0.472 -0.247 2.819; H 1.987 -0.586 2.676; O 3.403 -0.398 1.545; H 4.286 -0.434 1.941; H 3.310 -1.228 1.016; O 2.751 -2.650 0.120; H 2.060 -2.983 0.747; H 3.381 -3.378 0.008; O 0.751 -3.185 1.898; H 0.872 -2.380 2.467; H 0.796 -3.945 2.497; O 1.702 2.974 -2.278; H 2.336 3.638 -2.586; H 1.531 2.379 -3.055; O -0.605 3.723 -1.097; H -1.036 4.460 -1.554; H 0.256 3.564 -1.566; O -1.170 0.037 -3.664; H -1.405 0.459 -2.797; H -1.903 0.246 -4.261; O 1.147 1.305 -4.346; H 0.310 0.818 -4.134; H 1.819 0.616 -4.462"}], "run_times": ["a search by a learned potential (OrbMol-v2, with a cheap continuum), with single points by B3LYP-D4 in C-PCM water in PySCF, 4 runs (3 to 22 atoms): 18 to 321 s each on 8 vCPUs (AMD EPYC, Intel Xeon).", "relaxation of the likeliest forms by B3LYP-D4 in C-PCM water, in PySCF, 2 runs (21 to 22 atoms): 543 to 795 s each on 8 vCPUs (AMD EPYC).", "a search by a learned potential (OrbMol-v2, with a cheap continuum), with single points and forces by B3LYP-D4 in C-PCM water in PySCF, 2 runs (21 to 22 atoms): 250 to 335 s each on 8 vCPUs (AMD EPYC).", "relaxation of the likeliest forms by B3LYP-D4 in C-PCM water, in PySCF, 2 runs (3 to 4 atoms): 17 to 23 s each on 4 vCPUs (AMD EPYC).", "vibrations by B3LYP-D4 in C-PCM water, in PySCF, 2 runs (3 to 4 atoms): 5 to 7 s each on 4 vCPUs (AMD EPYC).", "def2-TZVPD single points in PySCF, in four functionals in SMD water, and in ωB97M-V also in C-PCM and a vacuum, 10 runs (3 to 22 atoms): 11 to 624 s each on 4 vCPUs (AMD EPYC).", "vibrations by B3LYP-D4 in C-PCM water, in PySCF, 5 runs (16 to 22 atoms): 168 to 531 s each on 16 vCPUs (AMD EPYC, Intel Xeon).", "a search of outer waters by a learned potential (OrbMol-v2, with a cheap continuum), 6 runs (40 to 58 atoms): 514 to 1,133 s each on 32 vCPUs (AMD EPYC, Intel Xeon).", "relaxation with outer waters by B3LYP-D4 in C-PCM water, in PySCF, 6 runs (40 to 58 atoms): 252 to 1,545 s each on 16 vCPUs (AMD EPYC).", "vibrations with outer waters by B3LYP-D4 in C-PCM water, in PySCF, 9 runs (40 to 57 atoms): 763 to 2,218 s each on 32 vCPUs (AMD EPYC).", "def2-TZVPD single points in PySCF, in three functionals in SMD water, 3 runs (55 to 58 atoms): 1,377 to 1,670 s each on 16 vCPUs (AMD EPYC).", "def2-TZVPD single points in PySCF, in three functionals in SMD water, 3 runs (40 atoms): 663 to 699 s each on 8 vCPUs (AMD EPYC)."]}